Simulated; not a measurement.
{"formula": "ScTiZn6", "space_group": "P-6m2", "property": "optical response and colour of a metal", "method": {"name": "r²SCAN", "program": "dft", "known_error": "In our tests on 21 metals, its reflectance near 633 nm missed the measured one by 4 percentage points in the median, but by 19 to 28 in copper, TiN and AuAl₂, and in an earlier test by 38 in VN."}, "notes": ["The spectrum is that of independent particles, without local fields or spin–orbit coupling. The free electrons' damping isn't calculated, but taken as 0.1 eV. The transitions between bands are smeared by 0.1 eV, and their lifetimes, which would smooth peaks and dips, are left out.", "A reflectance is a flat surface's at normal incidence, and the colour is that of its mirror reflection in daylight. They and ε are means over polarisations. The film is free-standing and has that mean ε, and the sunlight is AM1.5G. The sphere is far smaller than the wavelength, and a value for a range is a mean over photon energy. The dip is the lowest clear local minimum from 390 to 750 nm, and its place is only rough.", "The lowest plasmon is taken as the first energy at which ε₁ rises through zero with an ε₂ under 2, or under 5 if that zero is sharp. The strongest peak of energy loss can lie far higher. Over 8 eV ε₁ often grazes zero, so the plasmon can be many eV wide, and another zero could have counted. Its energy hasn't been tested against measurement."], "structure": {"cell": {"a": 5.704, "c": 4.309}, "sites": [["Sc", "1a", 0, 0, 0], ["Ti", "1d", "1/3", "2/3", 0.5], ["Zn", "3j", 0.5023, 0.4977, 0], ["Zn", "3k", 0.8254, 0.1746, 0.5]], "relaxed_in": "r²SCAN", "starting_structure": "a calculated one from the Alexandria database"}, "values": {"unscreened_plasma_energy_of_free_electrons_eV": 3.81, "least_unscreened_plasma_energy_over_polarisations_eV": 3.73, "polarisation_of_plasmon_and_onset": "none, as they are those of the mean ε", "lowest_plasmon_eV": 14.19, "interband_onset_eV": null, "reflectance_percent": {"450 nm": 50, "550 nm": 49, "633 nm": 52, "650 nm": 53}, "permittivity_at_633_nm": {"ε1": -1.2, "ε2": 17}, "dip_in_reflectance": {"wavelength_nm": 510, "reflectance_percent": 46}, "interband_ε2": {"0.5 eV": 74, "0.75 eV": 66, "1 eV": 44, "1.25 eV": 29, "1.5 eV": 19, "2 eV": 17, "3 eV": 14, "5 eV": 15}, "plasmonic_quality_−ε1/ε2_at_633_nm": 0.07, "colour_CIELAB": {"L*": 76, "a*": 5, "b*": 1, "C*": 5}, "sunlight_absorbed_by_an_opaque_piece_percent": 41, "daylight_through_a_10_nm_film_percent": 30, "width_of_hyperbolic_range_eV": 0.0, "absorption_of_a_small_sphere_in_water_um2_per_um3": {"400 to 700 nm": 16, "700 to 1350 nm": 5.6}, "mean_interband_ε2_from_800_to_2500_nm": 45}, "ground_state": {"method": "r²SCAN", "program": "dft", "energy_above_hull_meV_per_atom": 39, "magnetic_order": "none"}, "notes_on_the_results": {"notes": ["The free electrons' plasma energy is 3.81 eV (3.9 across c and 3.7 along c). The mean ε₁ first rises through zero at 2.28 eV, but with an ε₂ of 14 that is too damped to count as a plasmon. The lowest zero that is sharp, or has little loss, is the plasmon at 14.19 eV.", "Up to 8 eV, the mean ε₂ of the transitions between bands has local peaks of 74 at 0.5 eV and 15 at 4.9 eV. It is already over 1 at 0.3 eV, the lowest energy that is looked at, so no onset is given. A clear window, in which it stays under 1 just above the plasmon, is looked for only where the plasmon lies under 5 eV.", "At 633 nm, by axis, ε is −2.9 + 18i across c and 2.1 + 15i along c. Depending on the polarisation, it reflects 55% across c and 47% along c, a contrast of 8 points.", "Between 0.5 and 5 eV, a small sphere of it in water absorbs with its most prominent peak at 3.76 eV, where its cross-section for each volume is 40 μm² per μm³ and ε is −0.10 + 7.6i for the polarisation that absorbs most. The sphere's plasmon needs ε₁ near −3.5 and a small ε₂.", "From 3.77 eV to 4.41 eV, ε₁ is negative for one polarisation and positive for another, and that is the widest of several such stretches. But to count as hyperbolic it has to be larger in size than ε₂ in both, and no such range is 0.05 eV wide. Within that stretch it comes nearest at 3.90 eV, where ε is 1.3 + 7.3i across c and −2.0 + 11i along c."]}, "run_times": {"this_property": ["r²SCAN single point with independent-particle optics (8 atoms, 640 k-points, 98 bands, k·p interpolation between the k-points): 54 s on 4 vCPUs (AMD EPYC)."]}}